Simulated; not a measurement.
{"formula": "CuCd(AsO4)(OH)", "space_group": "Pnma", "property": "magnetic ordering temperature, exchange couplings and magnons", "method": {"name": "r²SCAN+U (U = 3 eV on Cu) fit to collinear orders' energies, with a classical Monte Carlo", "program": "The DFT code and UppASD 6.0.2", "known_error": "Our tests had too few crystals with such spins to give its error."}, "notes": ["These values belong to the calculated collinear order, which may well not be the real one, and another order would have others.", "The couplings are from the energies of collinear orders, with the relaxed crystal held. 14 runs were made, in cells of up to 72 atoms. The k-meshes have 12 to 24 points.", "Without a U, this fit gave KCuF₃ five times its measured temperature, so with spins on Cu its temperatures may be far too high.", "The Curie–Weiss temperature is much rougher than an ordering temperature, and can have the wrong sign where couplings compete.", "A coupling's neighbours are the number of such pairs that an atom of its first site has, on average.", "With the same couplings, quantum spins S would have mean-field and Curie–Weiss temperatures (S + 1)/S times as large as these classical ones.", "With a U the couplings and magnons may still be too strong. Classical spins order too low, which can hide that in the temperature.", "The remaining notes are on the crystal's structure and ground state.", "In our tests on ten oxides and oxychlorides of divalent Cu, the gap in r²SCAN with a U missed measured ones by 0.4 eV on average, and was from 1.0 too narrow to 0.4 too wide.", "r²SCAN+U can choose the wrong magnetic order, or give one to a crystal that really has none."], "caution": "Some of these results are doubtful; see the notes after them.", "values": {"neel_temperature_K": null, "mean_field_temperature_K": null, "curie_weiss_temperature_K": -2.0, "model_keeps_the_order": null, "magnon_bandwidth_meV": null, "mean_spins_with_what_they_induce_μB": {"Cu": 1.0}, "chief_couplings": [{"pair": "Cu–Cu", "distance_Å": 2.95, "neighbours": 2, "spins": "half opposed", "J_meV": 0.39}, {"pair": "Cu–Cu", "distance_Å": 5.85, "neighbours": 4, "spins": "half opposed", "J_meV": 0.03}, {"pair": "Cu–Cu", "distance_Å": 5.89, "neighbours": 2, "spins": "opposed", "J_meV": -0.68}, {"pair": "Cu–Cu", "distance_Å": 6.55, "neighbours": 4, "spins": "opposed", "J_meV": -0.02}, {"pair": "Cu–Cu", "distance_Å": 6.55, "neighbours": 4, "spins": "parallel", "J_meV": 0.01}]}, "structure": {"cell": {"a": 7.424, "b": 5.89, "c": 9.034}, "sites": [["Cu", "4a", 0, 0, 0], ["Cd", "4c", 0.1246, 0.25, 0.3179], ["H", "4c", 0.2596, 0.25, 0.0271], ["As", "4c", 0.1287, 0.25, 0.6613], ["O", "4c", 0.137, 0.25, 0.0702], ["O", "4c", 0.315, 0.25, 0.5473], ["O", "4c", 0.4631, 0.25, 0.9661], ["O", "8d", 0.1228, 0.0107, 0.7649]], "relaxed_in": "r²SCAN+U (U = 3 eV on Cu)", "starting_structure": "a measured one from the Crystallography Open Database"}, "ground_state": {"method": "r²SCAN+U", "program": "dft", "energy_above_hull_meV_per_atom": 0, "magnetic_order": "antiferromagnetic"}, "notes_on_the_results": {"notes": ["They are fitted to E = −Σ J e·e over pairs of unit vectors, so a positive J favours parallel spins. There are 6 couplings, out to 7.4 Å, which take in those of longer bonds. Of the couplings, 1 is too small to tell from none, and taken as none. The fit misses the energies by 0.01 meV per spin, where those energies span 1.9 meV per spin.", "All of one atom's couplings add up to: Cu +1.47 meV. In such a sum each counts as positive where it favours this order. In the model, parallel spins lie 1.00 meV per spin above this order, with the structure held.", "Cooled in UppASD, the model ends in a spiral or canted state, 0.01 meV per spin below this order. That gain is 1.9% of the cooled state's energy. In that state the Cu–Cu pairs at 2.95 Å that are opposed in this order have a mean cosine of +0.13, and the Cu–Cu pairs at 2.95 Å that are parallel in this order have a mean cosine of +0.13. The gain is under twice what the fit misses its own energies by, so it doesn't show which state is really lower.", "In a classical Monte Carlo (UppASD) the cooled state orders at 1.6 K, against 5.7 K in mean field. Since that state isn't the collinear order that was calculated, neither of its temperatures is given as a value."]}, "run_times": {"this_property": ["r²SCAN+U single point, 13 runs (spin-polarised): from 12 s (36 atoms, 24 k-points) to 56 s (72 atoms, 16 k-points) on 16 vCPUs, summing to 6.5 min.", "r²SCAN+U single point (36 atoms, 24 k-points, spin-polarised): 43 s on 4 vCPUs (AMD EPYC).", "UppASD, classical Heisenberg Monte Carlo temperature scan with the model's ground state (8 spins and 64 couplings per cell, supercells of some thousands of spins): 38 s on 16 vCPUs (AMD EPYC).", "Together these used 1.9 vCPU-hours."]}}